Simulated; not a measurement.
{"formula": "Sr2PdGa3Sn4", "space_group": "P-4m2", "property": "relaxed structure and formation energy", "method": {"name": "r²SCAN", "program": "dft", "known_error": "On alloys and other crystals with few anions or none in our tests, it missed measured formation enthalpies by 0.05 eV per atom and volumes by 1.5% on average. Its competing phases and elements may have used any of our builds. Put on one zero, their energies agreed within 0.13 meV per atom in nine of ten, but about one magnetic run in fifty ended in another state."}, "notes": ["A learned potential took the relaxation's first steps, and DFT finished it. No distortion of lower symmetry was looked for, except any that an order of spins or orbitals brings, so the crystal may be unstable against one.", "The values with spin–orbit coupling rest on a further run, with no atom moved. All the others leave it out.", "The hull is built from a list of measured and predicted phases of these elements, in the same method. Most of those were relaxed by a learned potential and then loosely by DFT, which in a few left the potential's cell as it was.", "In our tests the cohesive energies of 22 transition metals missed by 0.4 eV per atom on average, and a compound carries its elements' errors in proportion.", "The states at the Fermi level are averaged over about 0.1 eV.", "A label such as Ga1 counts that element's sites, in the structure's order.", "Our list of phases has no other structure of this formula, so none was compared.", "r²SCAN puts grey tin, the reference for Sn, about 0.1 eV per atom too far below white tin, the metal (against the real difference in Mehl et al., arXiv:2010.07168). So a metal's formation energy can be about 0.1 eV too high for each Sn atom, as our fit to measured intermetallics also finds, with a wide scatter. That changes its energy above the hull only where elemental Sn is a competing phase."], "values": {"formation_energy_eV_per_atom": -0.42, "energy_above_hull_meV_per_atom": 104, "cohesive_energy_eV_per_atom": 3.35, "band_gap_eV": 0.0, "states_at_fermi_level_per_eV_per_atom": 0.4, "unenhanced_sommerfeld_coefficient_mJ_per_K2_per_mol_of_atoms": 0.94, "density_g_per_cm3": 6.32, "volume_Å3_per_atom": 25.36, "magnetic_order": "none", "formation_energy_with_spin_orbit_eV_per_atom": -0.419, "band_gap_with_spin_orbit_eV": 0.0, "states_at_fermi_level_with_spin_orbit_per_eV_per_atom": 0.4, "dimensions_of_bonding": 3, "is_polar": false, "nearest_neighbours_Å": {"Ga–Sn": 2.67, "Pd–Sn": 2.75, "Sr–Pd": 3.48}, "neighbours": {"Sr": "2 Pd at 3.48 Å, 6 Ga (2 at 3.48 and 4 at 3.73 Å) and 9 Sn (4 at 3.62, 4 at 3.78 and 1 at 3.81 Å)", "Pd": "4 Sn at 2.75 Å, 4 Ga at 3.42 Å and 4 Sr at 3.48 Å", "Ga1": "4 Sn at 2.75 Å, 4 Pd at 3.42 Å and 4 Sr at 3.48 Å", "Ga2": "5 Sn (1 at 2.67 and 4 at 2.81 Å) and 4 Sr at 3.73 Å", "Sn1 and Sn2": "4 Ga at 2.81 Å, 4 Sn at 3.42 Å and 4 Sr at 3.78 Å [distorted cuboctahedron]", "Sn3": "3 Ga (1 at 2.67 and 2 at 2.75 Å), 2 Pd at 2.75 Å and 5 Sr (4 at 3.62 and 1 at 3.81 Å)"}, "lowest_mixture_of_other_formulas": [{"formula": "SrSn2", "space_group": "P6_3mc", "share_of_atoms": 0.48, "formation_energy_eV_per_atom": -0.604, "structure_is_by_analogy": true}, {"formula": "SrPdGa6", "space_group": "P4/mmm", "share_of_atoms": 0.32, "formation_energy_eV_per_atom": -0.486, "structure_is_from": "OQMD"}, {"formula": "PdGa", "space_group": "P2_13", "share_of_atoms": 0.12, "formation_energy_eV_per_atom": -0.656, "structure_is_from": "the Materials Project"}, {"formula": "Sn", "share_of_atoms": 0.08}], "energy_above_that_mixture_meV_per_atom": 104}, "structure": {"cell": {"a": 4.84, "c": 10.822}, "sites": [["Sr", "2g", 0, 0.5, 0.2311], ["Pd", "1a", 0, 0, 0], ["Ga", "1b", 0.5, 0.5, 0], ["Ga", "2g", 0, 0.5, 0.6326], ["Sn", "1c", 0.5, 0.5, 0.5], ["Sn", "1d", 0, 0, 0.5], ["Sn", "2g", 0, 0.5, 0.879]], "relaxed_in": "r²SCAN", "before_relaxation": {"source": "a calculated one from the Alexandria database", "space_group": "P-4m2", "cell": {"a": 4.916, "c": 10.815}, "sites": [["Sr", "2g", 0, 0.5, 0.2323], ["Pd", "1a", 0, 0, 0], ["Ga", "1b", 0.5, 0.5, 0], ["Ga", "2g", 0, 0.5, 0.6321], ["Sn", "1c", 0.5, 0.5, 0.5], ["Sn", "1d", 0, 0, 0.5], ["Sn", "2g", 0, 0.5, 0.8814]]}}, "notes_on_the_results": {"notes": ["The formation energy is relative to fcc Sr (ferromagnetic in r²SCAN, unlike the real metal; the moments lower that metal by about 8 meV per Sr atom), fcc Pd (ferromagnetic in r²SCAN, unlike the real metal; the moments lower that metal by about 10 meV per Pd atom), α-Ga and grey Sn.", "No moments survive from a start with parallel spins."]}, "run_times": {"relaxation_and_ground_state": ["The learned potential PET-MAD, first guess at the structure, which DFT may not use (10 atoms): 14 s on 4 vCPUs (Intel Xeon).", "r²SCAN single point, 4 runs (10 atoms): from 12 s (128 k-points, light settings) to 19 s (128 k-points, spin-polarised, light settings) on 4 vCPUs (AMD EPYC), summing to 64 s.", "r²SCAN relaxation (10 atoms, 144 k-points, 5 steps): 35 s on 4 vCPUs (AMD EPYC).", "r²SCAN relaxation (10 atoms, 384 k-points, 5 steps): 18 s on 16 vCPUs (AMD EPYC).", "r²SCAN single point with band energies (10 atoms, 192 k-points, bands at 101 k-points): 13 s on 16 vCPUs (AMD EPYC).", "r²SCAN single point with density of states (10 atoms, 72 k-points, 576-point k-mesh for the density of states): 27 s on 4 vCPUs (AMD EPYC).", "r²SCAN+SOC single point with density of states (10 atoms, 72 k-points, 576-point k-mesh for the density of states): 30 s on 16 vCPUs (AMD EPYC).", "Together these used 26 vCPU-minutes."]}}